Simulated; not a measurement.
{"formula": "SrMgPdAg", "space_group": "R3m", "property": "optical response and colour of a metal", "method": {"name": "r²SCAN", "program": "dft", "known_error": "In our tests on 21 metals, its reflectance near 633 nm missed the measured one by 4 percentage points in the median, but by 19 to 28 in copper, TiN and AuAl₂, and in an earlier test by 38 in VN."}, "notes": ["The spectrum is that of independent particles, without local fields or spin–orbit coupling. The free electrons' damping isn't calculated, but taken as 0.1 eV. The transitions between bands are smeared by 0.1 eV, and their lifetimes, which would smooth peaks and dips, are left out.", "A reflectance is a flat surface's at normal incidence, and the colour is that of its mirror reflection in daylight. They and ε are means over polarisations. The film is free-standing and has that mean ε, and the sunlight is AM1.5G. The sphere is far smaller than the wavelength, and a value for a range is a mean over photon energy.", "r²SCAN puts the filled d bands of Ag too high, so any transitions from them begin too low, in a true metal by some tenths of an eV.", "The lowest plasmon is taken as the first energy at which ε₁ rises through zero with an ε₂ under 2, or under 5 if that zero is sharp. The strongest peak of energy loss can lie far higher."], "values": {"unscreened_plasma_energy_of_free_electrons_eV": 5.16, "least_unscreened_plasma_energy_over_polarisations_eV": 4.09, "polarisation_of_plasmon_and_onset": "across c", "lowest_plasmon_eV": 5.27, "interband_onset_eV": null, "reflectance_percent": {"450 nm": 52, "550 nm": 65, "633 nm": 68, "650 nm": 68}, "permittivity_at_633_nm": {"ε1": -8.1, "ε2": 5.4}, "interband_ε2": {"0.5 eV": 55, "0.75 eV": 64, "1 eV": 28, "1.25 eV": 13, "1.5 eV": 7.6, "2 eV": 4.9, "3 eV": 4.9, "5 eV": 2.4}, "plasmonic_quality_−ε1/ε2_at_633_nm": 1.5, "colour_CIELAB": {"L*": 84, "a*": -1, "b*": 11, "C*": 11}, "sunlight_absorbed_by_an_opaque_piece_percent": 30, "daylight_through_a_10_nm_film_percent": 54, "width_of_hyperbolic_range_eV": 0.0, "absorption_of_a_small_sphere_in_water_um2_per_um3": {"400 to 700 nm": 38, "700 to 1350 nm": 6.3}, "mean_interband_ε2_from_800_to_2500_nm": 32}, "structure": {"cell": {"a": 4.631, "c": 15.899}, "sites": [["Sr", "3a", 0, 0, 0], ["Mg", "3a", 0, 0, 0.4907], ["Pd", "3a", 0, 0, 0.8023], ["Ag", "3a", 0, 0, 0.2017]], "relaxed_in": "r²SCAN", "starting_structure": "a calculated one from the Alexandria database"}, "ground_state": {"method": "r²SCAN", "program": "dft", "energy_above_hull_meV_per_atom": 68, "magnetic_order": "none"}, "notes_on_the_results": {"notes": ["The free electrons' plasma energy is 5.16 eV (5.6 across c and 4.1 along c). The plasmon is given for light polarised across c, where the crystal conducts best. With the transitions between bands, the lowest plasmon lies at 5.27 eV, where that polarisation's ε₁ rises through zero and ε₂, with the free electrons' part, is 1.8. By axis, the lowest plasmons are: 5.27 eV across c and 7.59 eV (a zero at 1.69 eV is too damped) along c.", "Up to 8 eV, the mean ε₂ of the transitions between bands has local peaks of 62 at 0.7 eV and 6.7 at 2.5 eV. For light polarised across c, the ε₂ of the transitions between bands is already over 1 at 0.3 eV, the lowest energy that is looked at, so no onset is given. A clear window, in which it stays under 1 just above the plasmon, is looked for only where the plasmon lies under 5 eV.", "At 633 nm, by axis, ε is −13 + 4.3i across c and 1.9 + 7.7i along c. Depending on the polarisation, it reflects 85% across c and 34% along c, a contrast of 52 points by the unrounded values.", "Between 0.5 and 5 eV, a small sphere of it in water absorbs with its most prominent peak at 4.44 eV, where its cross-section for each volume is 121 μm² per μm³ and ε is −2.0 + 2.2i for the polarisation that absorbs most. The sphere's plasmon needs ε₁ near −3.5 and a small ε₂.", "From 3.28 eV to 4.22 eV, ε₁ is negative for one polarisation and positive for another, and that is the widest of several such stretches. But to count as hyperbolic it has to be larger in size than ε₂ in both, and no such range is 0.05 eV wide. Within that stretch it comes nearest at 3.76 eV, where ε is −3.2 + 3.6i across c and 0.67 + 5.5i along c."]}, "run_times": {"this_property": ["r²SCAN single point with independent-particle optics (4 atoms, 675 k-points, 68 bands, k·p interpolation between the k-points): 38 s on 4 vCPUs (AMD EPYC)."]}}